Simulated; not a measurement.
{"formula": "AcGeSbO6", "space_group": "P-31c", "property": "orbital make-up of the electronic states", "method": {"name": "r²SCAN, with Löwdin's projections of the states", "program": "our DFT code", "known_error": "In our tests on 61 crystals, our DFT code and VASP agreed within 0.05 eV on a centre and 1 point on a share nine times in ten, but another choice of orbitals often changes a share by 10 to 60% of itself, and typically moves a centre by 0.1 eV, or by 0.3 for an early metal's d and 0.7 for a metal's p."}, "notes": ["Our DFT code projects the states on free atoms' orbitals, made orthogonal by Löwdin's method, and our own script averages over energy, so counts and shares are approximate.", "A shell's centre is the mean energy of the middle 80% of its filled states, over all its element's atoms, and its marks are the means around their 10% and 90% points. Its count includes its share of the bonds, so a formally empty shell has one too.", "What a shell has below the lowest energy that is counted, as in the 2s bands of N, O and F, is left out, so its count can be short.", "Energies are from the valence-band top, and states are counted down to −12 eV, or −17 for Ge 4s and Sb 5s. A shell may have gaps between its marks, so its centre is a mean and needn't be a level. Weight in a distant band can pull a mark far out, and the centre too.", "The shares of the highest filled and the lowest empty state are means over any states that are degenerate with them. Those within 0.3 eV can differ, since a flatter band nearby can outweigh that state.", "The d shell of Ac is wide enough to take in part of the neighbours' states, so its weight in the filled states can be too high.", "The f shell of Ac is empty in the free atom, so its count is mixed in from other states, and its weight in the filled states depends much on the projection.", "These states are calculated without spin–orbit coupling, which would split Sb 5p.", "The remaining notes are on the crystal's structure and ground state.", "The gap in r²SCAN is typically 20 to 30% too narrow, by our tests."], "caution": "Some of these results are doubtful; see the notes after them.", "values": {"filled_shells": {"Ac 6d": {"electrons_per_atom": 0.9, "centre_eV": -2.33, "lower_mark_eV": -4.9, "upper_mark_eV": -0.8}, "Ac 5f": {"electrons_per_atom": 0.4, "centre_eV": -1.77, "lower_mark_eV": -5.2, "upper_mark_eV": -0.4}, "Ge 4s": {"electrons_per_atom": 0.6, "centre_eV": -6.83, "lower_mark_eV": -8.4, "upper_mark_eV": -5.7}, "Ge 4p": {"electrons_per_atom": 0.9, "centre_eV": -3.87, "lower_mark_eV": -4.9, "upper_mark_eV": -2.4}, "Sb 5s": {"electrons_per_atom": 0.7, "centre_eV": -7.31, "lower_mark_eV": -8.5, "upper_mark_eV": -5.8}, "Sb 5p": {"electrons_per_atom": 1.1, "centre_eV": -3.99, "lower_mark_eV": -5.0, "upper_mark_eV": -2.2}, "O 2p": {"electrons_per_atom": 5.0, "centre_eV": -1.92, "lower_mark_eV": -5.4, "upper_mark_eV": -0.3}}, "shares_within_0.3_eV_of_the_valence_band_top_percent": {"O 2p": 95, "Ac 5f": 1, "Ac 6d": 1, "the rest": 3}, "shares_within_0.3_eV_of_the_conduction_band_bottom_percent": {"O 2p": 19, "Sb 5s": 19, "Ge 4s": 8, "Ac 6d": 1, "the rest": 52}, "shares_of_the_highest_filled_state_percent": {"O 2p": 96, "the rest": 3}, "shares_of_the_lowest_empty_state_percent": {"Sb 5s": 18, "O 2p": 16, "Ge 4s": 8, "Ac 6d": 1, "the rest": 57}}, "structure": {"cell": {"a": 5.156, "c": 10.843}, "sites": [["Ac", "2b", 0, 0, 0], ["Ge", "2c", "1/3", "2/3", 0.25], ["Sb", "2d", "2/3", "1/3", 0.25], ["O", "12i", 0.0115, 0.3864, 0.1492]], "relaxed_in": "r²SCAN", "starting_structure": "a calculated one from the Alexandria database"}, "ground_state": {"method": "r²SCAN", "program": "our DFT code", "energy_above_hull_meV_per_atom": 0, "magnetic_order": "none"}, "notes_on_the_results": {"notes": ["The rest of the states lies in shells that aren't named, such as most elements' outer s, or in no orbital, as between the atoms. At the conduction-band bottom it is so large that the named shells are a poor description. Most metals' empty p shells aren't projected on, so their neighbours' counts and shares take in part of that weight."]}, "run_times": {"this_property": ["Our DFT code, r²SCAN single point with density of states (18 atoms, 108 k-points, 845-point k-mesh for the density of states): 18 s on 16 vCPUs (AMD EPYC)."]}}